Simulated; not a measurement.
{"formula": "LiCu3O2", "space_group": "Ibam", "property": "effective masses", "method": {"name": "r²SCAN without spin–orbit coupling or phonons, as the bare bands' conductivity masses, averaged over each edge's carriers at 300 K", "program": "The DFT code and BoltzTraP2 26.3.1"}, "notes": ["A carrier's mass is the harmonic mean over directions.", "The distance to the next band is the least at one k-point, among the states within 0.1 eV of the edge.", "The remaining notes are on the crystal's structure and ground state.", "r²SCAN binds monovalent Cu in oxides too weakly against divalent Cu and the metal, by about 0.1 eV for each Cu atom in our test against measurement. So it makes Cu₂O unstable against CuO and Cu, though the real one is stable.", "r²SCAN puts Cu's and Ag's filled d levels too high, so such a compound's gap is typically 0.8 to 1.5 eV too narrow, and can close."], "caution": "Some of these results are doubtful; see the notes after them.", "values": {"electron_mass_mₑ": 0.28, "electron_masses_by_direction_mₑ": {"along b": 0.19, "along c": 0.3, "along a": 0.44}, "electron_density_of_states_mass_mₑ": 0.28, "effective_density_of_conduction_states_at_300_K_per_cm3": 3.7e+18, "conduction_bottom_at": "Γ", "distance_to_the_next_conduction_band_eV": 0.36, "hole_mass_mₑ": 1.1, "hole_masses_by_direction_mₑ": {"along c": 0.53, "along a": 1.7, "along b": 5.7}, "hole_density_of_states_mass_mₑ": 1.5, "effective_density_of_valence_states_at_300_K_per_cm3": 4.5e+19, "valence_top_at": "Γ", "distance_to_the_next_valence_band_eV": 0.08}, "structure": {"cell": {"a": 5.575, "b": 9.06, "c": 5.198}, "sites": [["Li", "4a", 0, 0, 0.25], ["Cu", "4d", 0.5, 0, 0], ["Cu", "8e", 0.25, 0.25, 0.25], ["O", "8j", 0.2067, 0.1047, 0]], "relaxed_in": "r²SCAN", "starting_structure": "a calculated one, made by putting other elements into a structure from the Materials Project or the Crystallography Open Database and relaxing it with the learned potential PET-OMat"}, "ground_state": {"method": "r²SCAN", "program": "dft", "energy_above_hull_meV_per_atom": 13, "magnetic_order": "none"}, "notes_on_the_results": {"notes": ["The gap of these bands, 0.94 eV, is well under HSE06's with spin–orbit coupling, 1.86, so a light band's mass is probably too light."], "on_the_method": {"known_error": "These bands' gap is far from HSE06's, which our tests don't cover, and a light band's mass can then be off by a factor of two or more."}}, "run_times": {"this_property": ["r²SCAN single point with band energies (12 atoms, 180 k-points, bands at 77 k-points): 11 s on 4 vCPUs (AMD EPYC).", "r²SCAN single point with band energies, 5 runs (12 atoms, 180 k-points): from 5 s (bands at 147 k-points) to 16 s (bands at 254 k-points) on 16 vCPUs (Intel Xeon), summing to 54 s.", "BoltzTraP2, band interpolation and Boltzmann transport (12 atoms, 5 bands, 686 irreducible k-points): 29 s on 4 vCPUs (AMD EPYC).", "Together these used 17 vCPU-minutes."]}}